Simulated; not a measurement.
{"formula": "Si", "space_group": "Fd-3m", "property": "the electronic and static permittivities, Born charges and optical vibrations at Γ", "method": {"name": "the dielectric response, starting from the crystal as relaxed in revPBE", "program": "our DFT code", "run_in": "revPBE", "as_run": ["Our DFT code calculated the response to a field and the vibrations at Γ by perturbation theory in revPBE, for the relaxed crystal. The k-mesh may be coarse for the vibrations. It wasn't refined further, since a small error in their forces would change the static permittivity by under 4%."], "by_quantity": ["birefringence: revPBE, of the electrons alone, at long wavelengths; in size", "refractive index: revPBE, of the electrons alone, at long wavelengths"], "in_general": "Perturbation theory gives the electronic permittivity and, except in most magnets, the Born charges. Where it can't take the ground state's functional, another stands in. Harmonic vibrations give the ions' part. Against measurements, r²SCAN's electronic permittivity was typically 5% off (HSE06's 2%), at worst 31% high or 66% low, and the top frequency 3%. Across 120 crystals, r²SCAN's static permittivity was typically 4% off below 20, and 21% above. Our DFT code gives the electrons' response and force constants. A repeat uses VASP. Our own scripts take slopes where runs give only forces or Berry phases, impose symmetry and sum rules, find the modes, and apply Gonze and Lee's formulas."}, "notes": ["Our DFT code calculated the response to a field and the vibrations at Γ by perturbation theory in revPBE, for the relaxed crystal. The k-mesh may be coarse for the vibrations. It wasn't refined further, since a small error in their forces would change the static permittivity by under 4%.", "The Born charges are zero by symmetry."], "structure": {"origin_choice": 2, "cell": {"a": 5.493}, "sites": [["Si", "8a", 0.125, 0.125, 0.125]], "relaxed_in": "revPBE", "starting_structure": "a measured one from the Crystallography Open Database"}, "values": {"electronic_permittivity": 12.83, "static_permittivity": 12.8, "refractive_index": 3.582, "birefringence": 0, "lowest_optical_vibration_at_Γ_in_cm⁻¹": 500, "highest_vibration_at_Γ_without_the_longitudinal_shift_in_cm⁻¹": 500, "highest_vibration_at_Γ_with_the_longitudinal_shift_in_cm⁻¹": 500}, "notes_on_the_results": {"notes": ["Electronic permittivity ε∞, with the ions held: 12.83. Well below the gap and above the vibrations, the mean gives a refractive index of 3.582.", "No vibration is polar, so the static permittivity is the same.", "Optical vibrations at Γ in cm⁻¹: 500 (×3)."]}, "run_times": {"this_calculation": ["Our DFT code, revPBE DFPT Γ-point phonons, permittivity and Born charges with their ground state (2 atoms, 7×7×7 k-mesh, 8×8×8 k-mesh for the field's response in a reduced basis): 4 s on 4 vCPUs (Intel Xeon)."]}}